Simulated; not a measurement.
{"material": "Nb₃Ga on Ge(111)", "family": "metallic compounds on silicon and germanium", "design": {"semiconductor": "Ge", "face": "(111)", "contact": "Nb3Ga"}, "name": "Nb₃Ga on Ge(111)", "semiconductor": "Ge", "semiconductor_face": "(111)", "contact": "Nb3Ga", "contact_structure": "relaxed from COD 1522559", "contact_space_group": "Pm-3n", "spin": "none, so any magnetic order is left out", "terminating_element": null, "segregated_element": null, "method": "Periodic cells of alternating semiconductor and contact, each with two interfaces and its own orientation of the contact, which takes the strain. The learned potential PET-MAD chose each cell's endings and arrangement. Our DFT code then relaxed all but the semiconductor's middle in r²SCAN (PAW, 480 eV). A barrier joins r²SCAN's Fermi level to the bulk's HSE06 band edges through the electrostatic potential in that middle, with spin–orbit coupling in the valence edge. It and the interface energy are means of the cell's two interfaces. The interface energy is against the bulk semiconductor and the strained contact, whose strain energy is the learned potential's, at the chemical potentials given, which are in the middle of any range that is left free, and against the pure element for any added atoms. That with no reservoir has each cell at the potentials that favour it least, of those that the two crystals allow. A relaxation has settled once its forces are under 0.12 eV/Å and the next step promises under 0.03 eV, or once they are under 0.35 eV/Å and two steps have gained under 0.03 eV.", "check_against_measurements": {"summary": "This method failed its comparison with measurements on such contacts. Against published barriers of 12 compound contacts on Si and Ge, half of them sputtered nitrides and most with one reading, it was 0.30 eV off (root mean square). The difference between two contacts was 0.36 eV off, which is worse than the 0.26 eV of predicting none, and had the right sign in only 7 of 18 pairs that differ by 0.2 eV or more. Three of the nitrides, including the worst miss, had an amorphous layer at the interface, which the calculation lacks, but it fails without them too. SiGe and interface energies are unchecked. So these values are this method's, and aren't known to be a real contact's.", "properties": {}}, "known_limit": "In the comparison with measurements, six of the seven contacts on Ge whose electron barriers were calculated under 0.35 eV measure 0.49 to 0.60 eV. So a low calculated electron barrier on Ge, or a high one for holes, is probably not a real contact's.", "notes": ["every interface is clean and at 0 K; the search lets the outer 3 to 4 Å of each crystal mix, which for a reactive metal can take up most or all of the contact, as that may be only 11 Å thick", "the search is short and can miss the lowest arrangement, and the barriers have no image lowering or band bending", "the k-mesh is shifted to leave out the zone's centre, so states at a band's very edge aren't sampled; a negative barrier means that the Fermi level lies in the band, and its size is rough", "VASP supplied the band edges' small steps from the k-mesh to the true extrema, and the spin–orbit shift"], "caution": "Some of these results are doubtful; see the notes after them.", "electron_barrier_eV": 0.27, "hole_barrier_eV": 0.38, "hse06_band_gap_eV": 0.65, "interface_energy_J_per_m2": 0.45, "interface_energy_with_no_reservoir_J_per_m2": 0.6, "values_are": "means over the cells", "cells_without_a_result": 0, "barrier_standard_error_eV": 0.23, "barrier_standard_error_is": "from the difference between a cell's two interfaces", "chemical_potentials_against_the_elements_eV": {"Ge": 0.0, "Nb": -0.16, "Ga": -0.47}, "cells": [{"contact_face": "(111)", "contact_strains_percent": [-4.8, -4.8], "area_angstrom2": 41.8, "formula": "Ga8Ge45Nb29", "electron_barrier_eV": 0.27, "hole_barrier_eV": 0.38, "interface_energy_J_per_m2": 0.45, "rough_electron_barriers_at_the_semiconductors_upper_and_lower_faces_from_the_field_in_its_middle_eV": [0.5, 0.04], "depth_of_the_deepest_atom_whose_bonding_differs_from_the_bulks_angstrom": 4.1, "k_mesh": [4, 4, 1], "largest_force_eV_per_angstrom": 0.177, "relaxation_settled": true, "thickest_mixed_layer_angstrom": 2.4, "contact_atoms": 37, "contact_atoms_over_3.6_angstrom_from_the_semiconductors": 21, "structure_from_the_learned_potential": {"lattice_angstrom": [[0.0, 6.951, 0.0], [-6.02, -3.476, 0.0], [-1.952, 1.366, 38.353]], "species": ["Nb", "Nb", "Nb", "Ga", "Nb", "Nb", "Nb", "Ga", "Nb", "Nb", "Nb", "Ge", "Ge", "Ge", "Ge", "Ge", "Nb", "Nb", "Ge", "Ge", "Ge", "Ge", "Ge", "Ge", "Ge", "Ge", "Ge", "Ge", "Ge", "Ge", "Ge", "Ge", "Ge", "Ge", "Ge", "Ge", "Ge", "Ge", "Ge", "Ge", "Ge", "Ge", "Ge", "Ge", "Ge", "Ge", "Ge", "Ge", "Ge", "Ge", "Ge", "Ge", "Ge", "Ge", "Ge", "Ge", "Ge", "Ge", "Nb", "Nb", "Nb", "Ga", "Nb", "Nb", "Nb", "Ga", "Nb", "Nb", "Nb", "Ga", "Nb", "Nb", "Nb", "Ga", "Nb", "Nb", "Nb", "Ga", "Nb", "Nb", "Nb", "Ga"], "cartesian_positions_angstrom": [[-2.55, 0.678, -16.509], [-4.084, -1.972, -16.507], [-5.608, 0.654, -16.49], [-0.073, 6.732, -15.628], [-3.579, 2.466, -14.972], [-2.026, 4.944, -14.952], [-0.649, 2.374, -14.906], [-4.052, -0.207, -14.447], [-4.69, 4.252, -13.338], [-1.583, 0.518, -13.286], [-5.944, 1.511, -13.293], [-2.203, 3.298, -12.645], [-4.051, -0.052, -11.984], [-0.105, 1.972, -11.453], [-4.644, 2.429, -11.229], [-1.338, 5.747, -11.171], [-3.667, 4.716, -10.392], [-2.348, 1.228, -10.382], [-6.013, 3.45, -8.974], [-1.907, 3.483, -8.762], [-4.046, -0.007, -8.652], [-6.012, 1.199, -7.824], [-4.013, 4.579, -7.75], [-1.943, 1.148, -7.743], [-2.007, 1.158, -5.325], [-4.013, -2.317, -5.325], [0.0, 4.634, -5.325], [0.0, 2.317, -4.506], [-2.007, 5.793, -4.506], [-4.013, 2.317, -4.506], [0.0, 2.317, -2.048], [-2.007, -1.158, -2.048], [-4.013, 2.317, -2.048], [-4.013, 0.0, -1.229], [0.0, 6.951, -1.229], [-2.007, 3.476, -1.229], [-4.013, 0.0, 1.229], [0.0, 0.0, 1.229], [-2.007, 3.476, 1.229], [-2.007, 1.158, 2.048], [-4.013, 4.634, 2.048], [0.0, 4.634, 2.048], [-2.007, 1.158, 4.506], [-4.013, -2.317, 4.506], [0.0, 4.634, 4.506], [0.0, 2.317, 5.325], [-2.007, 5.793, 5.325], [-4.013, 2.317, 5.325], [-4.02, 2.307, 7.789], [-1.998, -1.153, 7.79], [-0.014, 2.329, 7.79], [-6.015, -3.449, 8.638], [-4.001, -0.019, 8.638], [-2.039, 3.473, 8.641], [-0.247, 0.504, 11.109], [-3.469, -0.05, 11.108], [-2.332, 3.017, 11.111], [-4.023, -2.318, 12.025], [-4.517, 1.916, 12.458], [-0.109, 2.94, 12.457], [-1.427, 5.569, 12.456], [-2.018, 1.159, 13.517], [-5.508, 3.734, 14.095], [-4.062, -0.588, 14.096], [-2.508, 3.8, 14.095], [-0.012, 4.631, 14.787], [-3.541, 2.036, 15.625], [-2.02, -0.599, 15.624], [-0.498, 2.035, 15.625], [-4.026, -2.319, 16.399], [-4.564, 0.292, 17.146], [0.002, 6.334, 17.149], [-1.496, 3.792, 17.149], [-2.019, 1.156, 17.939], [-2.564, -1.471, 18.736], [-5.494, -1.474, 18.735], [-4.022, 2.944, 18.734], [-0.01, 4.634, 19.528], [-0.545, 0.316, 20.318], [-2.029, 2.856, 20.327], [-3.485, 0.291, 20.331], [-4.025, -2.32, 21.066]]}, "structure_relaxed_in_r2scan": {"lattice_angstrom": [[0.0, 6.951, 0.0], [-6.02, -3.476, 0.0], [-1.955, 1.278, 38.493]], "species": ["Nb", "Nb", "Nb", "Ga", "Nb", "Nb", "Nb", "Ga", "Nb", "Nb", "Nb", "Ge", "Ge", "Ge", "Ge", "Ge", "Nb", "Nb", "Ge", "Ge", "Ge", "Ge", "Ge", "Ge", "Ge", "Ge", "Ge", "Ge", "Ge", "Ge", "Ge", "Ge", "Ge", "Ge", "Ge", "Ge", "Ge", "Ge", "Ge", "Ge", "Ge", "Ge", "Ge", "Ge", "Ge", "Ge", "Ge", "Ge", "Ge", "Ge", "Ge", "Ge", "Ge", "Ge", "Ge", "Ge", "Ge", "Ge", "Nb", "Nb", "Nb", "Ga", "Nb", "Nb", "Nb", "Ga", "Nb", "Nb", "Nb", "Ga", "Nb", "Nb", "Nb", "Ga", "Nb", "Nb", "Nb", "Ga", "Nb", "Nb", "Nb", "Ga"], "cartesian_positions_angstrom": [[-2.514, 0.79, -16.588], [-4.087, -1.835, -16.605], [-5.559, 0.733, -16.609], [-0.076, 6.827, -15.749], [-3.602, 2.608, -15.112], [-1.996, 5.008, -15.047], [-0.63, 2.483, -15.056], [-4.014, -0.105, -14.529], [-4.686, 4.375, -13.351], [-1.554, 0.608, -13.322], [-5.917, 1.618, -13.382], [-2.168, 3.324, -12.789], [-4.001, -0.106, -12.063], [-0.103, 1.721, -11.255], [-4.595, 2.481, -11.338], [-1.374, 5.697, -11.311], [-3.652, 4.776, -10.38], [-2.438, 1.168, -10.416], [-6.02, 3.428, -8.922], [-1.929, 3.431, -8.794], [-4.003, -0.049, -8.582], [-6.009, 1.142, -7.829], [-4.008, 4.548, -7.739], [-1.94, 1.146, -7.735], [-2.007, 1.158, -5.325], [-4.013, -2.317, -5.325], [0.0, 4.634, -5.325], [0.0, 2.317, -4.506], [-2.007, 5.793, -4.506], [-4.013, 2.317, -4.506], [0.0, 2.317, -2.048], [-2.007, -1.158, -2.048], [-4.013, 2.317, -2.048], [-4.013, 0.0, -1.229], [0.0, 6.951, -1.229], [-2.007, 3.476, -1.229], [-4.013, 0.0, 1.229], [0.0, 0.0, 1.229], [-2.007, 3.476, 1.229], [-2.007, 1.158, 2.048], [-4.013, 4.634, 2.048], [0.0, 4.634, 2.048], [-2.007, 1.158, 4.506], [-4.013, -2.317, 4.506], [0.0, 4.634, 4.506], [0.0, 2.317, 5.325], [-2.007, 5.793, 5.325], [-4.013, 2.317, 5.325], [-3.986, 2.304, 7.79], [-1.964, -1.162, 7.787], [0.019, 2.314, 7.789], [-5.973, -3.468, 8.611], [-3.963, -0.03, 8.588], [-1.986, 3.466, 8.608], [-0.264, 0.439, 11.052], [-3.559, -0.024, 11.044], [-2.302, 3.036, 11.052], [-4.005, -2.32, 11.874], [-4.472, 1.928, 12.42], [-0.098, 2.865, 12.389], [-1.498, 5.603, 12.437], [-2.032, 1.174, 13.536], [-5.527, 3.755, 13.955], [-4.04, -0.608, 14.008], [-2.52, 3.803, 13.989], [-0.005, 4.626, 14.738], [-3.55, 2.027, 15.622], [-2.048, -0.591, 15.605], [-0.505, 2.026, 15.647], [-4.04, -2.315, 16.371], [-4.596, 0.305, 17.137], [0.004, 6.303, 17.124], [-1.531, 3.782, 17.076], [-2.037, 1.151, 17.939], [-2.514, -1.48, 18.785], [-5.492, -1.472, 18.758], [-4.047, 2.979, 18.736], [-0.011, 4.639, 19.532], [-0.582, 0.322, 20.335], [-2.016, 2.835, 20.31], [-3.543, 0.304, 20.294], [-4.024, -2.309, 21.072]]}}], "notes_on_the_results": {"notes": ["at electron barriers under 0.28 eV the Fermi level is inside r²SCAN's own conduction band, whose electrons may hold the barrier up", "in its cell the two crystals have mixed, so the interface isn't abrupt: the barrier there is that of the mixed layer found, and not of the contact's own crystal and face, and the interface energy includes the heat of that reaction, as far as this thin cell and short search let it go", "the search could add or remove atoms at the chemical potentials given, as if from a reservoir, and the interface energy includes what that gained; had the two crystals been their only source, with pure elements left over, the same cells would give 0.60 J/m², or less if those elements reacted in turn"]}, "run_times": ["structure search with the learned potential PET-MAD (82 atoms): 415 s on 16 vCPUs (AMD EPYC).", "r²SCAN relaxation in our DFT code (82 atoms): 158 s on 16 vCPUs (AMD EPYC).", "r²SCAN single point in our DFT code (82 atoms): 334 s on 16 vCPUs (AMD EPYC)."]}